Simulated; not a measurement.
{"fragment": "Mo(N(CH3)2)2", "formula": "MoC4H12N2", "face": "β-Mo₂N(001)", "about": "Part of a network of reactions for the thermal atomic layer deposition of Mo2N on itself. The slab was cut from the crystal at rev-vdW-DF2's lattice (a = 4.244, c = 7.987 Å), and is 10.3 Å thick, with its lowest 67% of atoms held and Mo and N outermost. In rev-vdW-DF2 it had the lowest surface energy of 12 endings with the film's own formula, of 8 low-index faces that aren't polar, each in its smallest cell. In rev-vdW-DF2's tests of this slab with Cl, CO and an adatom, a finer k-mesh than the energies' moved an energy of adsorption by up to 0.03 eV (1.3%), a wider cell (where the site was the same) by 0.01 eV (0.4%), and more held layers by 0.01 eV (0.6%), where the percentages are of those energies' mean size. In rev-vdW-DF2 3.5% of the bulk crystal's phonon modes are imaginary, down to 125i cm⁻¹, so it may distort, though this slab didn't. By that functional's static energies this ending would take up more N wherever the film is stable, so a lone fragment here binds to a face that would probably be partly covered. Vibrations are taken on a rigid slab, so by the reduced mass the stretch of a bond to one of its N, other than H's, can be a quarter or more too low. The film is taken to be this form of the crystal, though it may grow in another, or be amorphous.", "method": "Plane-wave PAW DFT. rev-vdW-DF2 made the structures and vibrations, from starts that learned potentials proposed, and r²SCAN+rVV10, optB88-vdW and RPBE are single points on those structures. optB88-vdW is close kin to rev-vdW-DF2, so their agreement shows little, and RPBE has no dispersion, so it binds large fragments too weakly. A star marks what is adsorbed. Each fragment is alone in its cell on a clean face, where a film that grows is crowded and rough. Energies are electronic, with no zero-point energy unless they say so. The slab is Mo72N36, with its lowest 72 atoms held, in a cell of 1.08 nm² by 27.5 Å, with a dipole correction. Its k-mesh is 2×2 shifted for structures and 3×3 shifted for energies, which are extrapolated from a Gaussian smearing of 0.2 eV. Each energy had a search for lower electronic states. rev-vdW-DF2's also tested for a magnet, and the other methods have spin only where it found one. Free molecules and solids were relaxed in rev-vdW-DF2 too, in cells and meshes of their own, and each method has one cutoff for them and the slab. Atoms count as bonded within 1.22 times the sum of their covalent radii plus 0.1 Å, and hollows of different stacking aren't told apart. Wavenumbers are with the slab held still, so by the reduced mass the stretch of a bond to one of its atoms is too low, by up to about half where that atom is much the lighter.", "search": "The learned potential PET-MAD relaxed 112 starts, which were made by docking it at random sites. It then tried 96 changes to the lowest. Another learned potential relaxed 144 more starts. DFT relaxed 2 of the proposed structures.", "known_errors": ["Against 9 binding energies of H, O and small molecules on Ru, Rh and Ir, derived from measurements, the mean absolute error was 0.33 eV (29% of the mean size) in rev-vdW-DF2, 0.49 (43%) in r²SCAN+rVV10, 0.33 (29%) in optB88-vdW and 0.29 (25%) in RPBE. In rev-vdW-DF2, all of them were too strong. RPBE's error is mostly that of NH₃ and two alkanes, which it binds too weakly or not at all. In rev-vdW-DF2, 7 differences between them of over 0.2 eV (0.61 on average) were 25% off, and 100% had the right sign. So rev-vdW-DF2 missed our pass mark (0.2 eV and 25%, with differences under 50% off and 85% right in sign). Trends between faces are barely tested. No measured case had a halogen, a precursor or a large ligand, or was on Mo or a compound.", "In all 26 whole reactions that were checked against tabulated enthalpies (of metal halides, carbonyls and RuO₄), all four methods put the way from the gaseous precursor to the film too far uphill, by a mean 1.6 to 1.9 eV a molecule (47% to 57% of the mean size). Their spread doesn't show this error, and how it's shared among the steps is unknown.", "A random 75 early fragments were searched again, about three times as hard and from another seed. In rev-vdW-DF2 that found a state over 0.1 eV lower (3% of a mean formation energy) in 6 of them, by at most 0.8 eV. The larger ones among them had had about 50 to 65 starts on PET-MAD, where later ones have 112."], "formation_energy_eV": {"reaction": "Mo(solid) + 4 CH4(g) + 2 NH3(g) → Mo(N(CH3)2)2* + 5 H2(g)", "rev-vdW-DF2": 2.16, "r²SCAN+rVV10": 2.45, "optB88-vdW": 1.87, "RPBE": 4.81, "range": "2.94 eV, 104% of their mean size (0.58 eV without RPBE)", "signs": "agree"}, "in_rev-vdW-DF2": {"bonded": "Mo to 4 Mo; N to 1 Mo (×2)", "bonds_to_the_slab_Å": {"Mo1–Mo(s)": [2.28, 2.79, 2.79, 3.03], "N6–Mo(s)": [2.21], "N15–Mo(s)": [2.21]}, "own_bonds_Å": {"Mo1–N6": 2.13, "C2–N6": 1.48, "N6–C7": 1.47, "Mo1–N15": 2.13, "C11–N15": 1.47, "N15–C16": 1.47}, "bader_charge_e": -0.45, "bader_charges_e": {"Mo1": 0.62, "C2": 0.3, "N6": -1.1, "C7": 0.29, "C11": 0.29, "N15": -1.1, "C16": 0.3}, "work_function_eV": {"clean": 4.15, "with_it": 3.38}, "d_band_centre_of_the_bonded_atoms_when_clean_eV": -0.3, "largest_move_of_a_slab_atom_Å": 0.35, "wavenumbers_cm-1": "82 94 102 107 136 150 173 178 217 229 241 259 271 276 292 297 302 424 439 506 507 896 904 1006 1009 1059 1064 1099 1103 1112 1118 1192 1194 1368 1370 1393 1393 1416 1416 1424 1426 1434 1436 1438 1442 2849 2853 2857 2878 2898 2900 2909 2920 2994 2999 3001 3012", "poses_and_their_eV_above_it_on_the_structures_mesh": [["Mo to 4 Mo; N to 1 Mo (×2)", 0.0], ["Mo to 4 Mo; N to 1 Mo (×2)", 0.1]], "structure_Å": "Mo1 0.00 0.00 1.60; C2 2.71 -0.54 2.79; H3 2.84 0.49 2.41; H4 3.69 -1.06 2.71; H5 2.43 -0.49 3.86; N6 1.68 -1.25 2.02; C7 1.48 -2.56 2.66; H8 1.20 -2.44 3.72; H9 2.42 -3.15 2.62; H10 0.68 -3.13 2.16; C11 -2.60 1.41 2.65; H12 -2.48 1.15 3.72; H13 -3.13 0.58 2.16; H14 -3.23 2.32 2.60; N15 -1.29 1.64 2.02; C16 -0.59 2.67 2.82; H17 -0.51 2.35 3.88; H18 0.41 2.86 2.42; H19 -1.16 3.62 2.80; Mo(s) 1.69 1.67 -0.28; Mo(s) -1.11 -1.12 -0.04; Mo(s) 1.79 -1.18 -0.18; Mo(s) -1.18 1.78 -0.18"}, "run_times": ["a search for a fragment's poses with the learned potential PET-MAD (127 atoms): 1,287 s on 16 vCPUs (AMD EPYC).", "relaxations with a learned potential, and not DFT (127 atoms): 28 s on one shared H100.", "rev-vdW-DF2 relaxation of a slab, 3 runs (108 to 127 atoms): 56 to 289 s each on 16 vCPUs (AMD EPYC, Intel Xeon).", "rev-vdW-DF2 single point on a slab, with a search for lower electronic states, 3 runs (108 to 127 atoms): 31 to 1,553 s each on 16 vCPUs (AMD EPYC, Intel Xeon).", "r²SCAN+rVV10 single point on a slab, with a search for lower electronic states, 2 runs (108 to 127 atoms): 227 to 554 s each on 16 vCPUs (AMD EPYC, Intel Xeon).", "optB88-vdW single point on a slab, with a search for lower electronic states, 2 runs (108 to 127 atoms): 95 to 116 s each on 16 vCPUs (Intel Xeon).", "RPBE single point on a slab, with a search for lower electronic states, 2 runs (108 to 127 atoms): 122 to 199 s each on 16 vCPUs (Intel Xeon).", "rev-vdW-DF2 force constants of an adsorbate by finite differences in the DFT code, 4 runs (127 atoms): 458 to 1,318 s each on 16 vCPUs (AMD EPYC, Intel Xeon)."]}